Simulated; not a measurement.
{"formula": "Fe10AlB3", "space_group": "Fm-3m", "property": "Bader charges", "method": {"name": "r²SCAN, with Bader's analysis of the density", "program": "our DFT code", "known_error": "In our tests on over 100 crystals, our DFT code's and VASP's mean charges of an element differed by 0.01 e in the median, and by about 0.3 e at most, in perchlorates, where our DFT code's match a calculation with all the electrons."}, "notes": ["Sites are numbered by element in the order of the structure's list, and are given only where an element's atoms differ by 0.05 e or more.", "A Bader charge is not an oxidation state: in a salt it's usually smaller, and in an alloy it also counts how the atoms share the space.", "Our own script averages the atoms' charges, and gives any maximum of the density on a bond between two like atoms of a non-metal or metalloid to those atoms.", "Electrons between the atoms, as in an electride, count as an atom's unless the density has a maximum there.", "The remaining notes are on the crystal's structure and ground state.", "r²SCAN puts the magnetic metals Cr, Fe and Co too low in energy beside many of their compounds, so one that has been made can seem unstable, most of all where that element is among its competing phases.", "r²SCAN can give a metal moments that are too large, or that the real one lacks, and can choose the wrong order."], "structure": {"cell": {"a": 10.638}, "sites": [["Fe", "32f", 0.3852, 0.3852, 0.3852], ["Fe", "48h", 0, 0.1697, 0.1697], ["Al", "8c", 0.25, 0.25, 0.25], ["B", "24e", 0.2735, 0, 0]], "relaxed_in": "r²SCAN", "starting_structure": "a calculated one from the Alexandria database"}, "values": {"mean_charges_e": {"Fe": 0.13, "Al": 1.46, "B": -0.92}, "charges_of_unlike_sites_e": {"Fe1": 0.0, "Fe2": 0.22}, "mean_basin_volumes_Å3": {"Fe": 11.6, "Al": 8.3, "B": 8.9}}, "ground_state": {"method": "r²SCAN", "program": "our DFT code", "energy_above_hull_meV_per_atom": 90, "magnetic_order": "ferromagnetic"}, "run_times": {"this_property": ["Our DFT code, r²SCAN single point with Bader charges (28 atoms, 7×7×7 k-mesh, spin-polarised): 55 s on 16 vCPUs (AMD EPYC)."]}}